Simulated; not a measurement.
{"formula": "Mg3Cu8Ag", "space_group": "P3m1", "property": "optical response and colour of a metal", "method": {"name": "r²SCAN", "program": "dft", "known_error": "In our tests on 21 metals, its reflectance near 633 nm missed the measured one by 4 percentage points in the median, but by 19 to 28 in copper, TiN and AuAl₂, and in an earlier test by 38 in VN."}, "notes": ["The spectrum is that of independent particles, without local fields or spin–orbit coupling. The free electrons' damping isn't calculated, but taken as 0.1 eV. The transitions between bands are smeared by 0.1 eV, and their lifetimes, which would smooth peaks and dips, are left out.", "A reflectance is a flat surface's at normal incidence, and the colour is that of its mirror reflection in daylight. They and ε are means over polarisations. The film is free-standing and has that mean ε, and the sunlight is AM1.5G. The sphere is far smaller than the wavelength, and a value for a range is a mean over photon energy.", "r²SCAN puts the filled d bands of Cu too high, so any transitions from them begin too low, in a true metal by some tenths of an eV.", "The lowest plasmon is taken as the first energy at which ε₁ rises through zero with an ε₂ under 2, or under 5 if that zero is sharp. The strongest peak of energy loss can lie far higher. Over 8 eV ε₁ often grazes zero, so the plasmon can be many eV wide, and another zero could have counted. Its energy hasn't been tested against measurement."], "values": {"unscreened_plasma_energy_of_free_electrons_eV": 6.36, "least_unscreened_plasma_energy_over_polarisations_eV": 6.17, "polarisation_of_plasmon_and_onset": "none, as they are those of the mean ε", "lowest_plasmon_eV": 10.06, "interband_onset_eV": null, "reflectance_percent": {"450 nm": 67, "550 nm": 72, "633 nm": 80, "650 nm": 82}, "permittivity_at_633_nm": {"ε1": -15, "ε2": 8.3}, "interband_ε2": {"0.5 eV": 108, "0.75 eV": 45, "1 eV": 25, "1.25 eV": 18, "1.5 eV": 11, "2 eV": 7.9, "3 eV": 6.3, "5 eV": 3.7}, "plasmonic_quality_−ε1/ε2_at_633_nm": 1.8, "colour_CIELAB": {"L*": 88, "a*": 4, "b*": 5, "C*": 6}, "sunlight_absorbed_by_an_opaque_piece_percent": 18, "daylight_through_a_10_nm_film_percent": 36, "width_of_hyperbolic_range_eV": 0.0, "absorption_of_a_small_sphere_in_water_um2_per_um3": {"400 to 700 nm": 21, "700 to 1350 nm": 1.6}, "mean_interband_ε2_from_800_to_2500_nm": 35}, "structure": {"cell": {"a": 4.911, "c": 7.957}, "sites": [["Mg", "1a", 0, 0, 0], ["Mg", "1a", 0, 0, 0.3826], ["Mg", "1b", "1/3", "2/3", 0.5182], ["Cu", "1c", "2/3", "1/3", 0.4449], ["Cu", "1c", "2/3", "1/3", 0.9465], ["Cu", "3d", 0.4974, 0.5026, 0.1969], ["Cu", "3d", 0.8354, 0.1646, 0.6949], ["Ag", "1b", "1/3", "2/3", 0.8873]], "relaxed_in": "r²SCAN", "starting_structure": "a calculated one from the Alexandria database"}, "ground_state": {"method": "r²SCAN", "program": "dft", "energy_above_hull_meV_per_atom": 10, "magnetic_order": "none"}, "notes_on_the_results": {"notes": ["The free electrons' plasma energy is 6.36 eV (6.2 across c and 6.7 along c). With the transitions between bands, the lowest plasmon lies at 10.06 eV, where the mean ε₁ rises through zero and ε₂, with the free electrons' part, is 1.5.", "The mean ε₂ of the transitions between bands is already over 1 at 0.3 eV, the lowest energy that is looked at, so no onset is given. A clear window, in which it stays under 1 just above the plasmon, is looked for only where the plasmon lies under 5 eV.", "The absorption of a small sphere of it in water has no strong, clear peak between 0.5 and 5 eV, but rises to 133 μm² per μm³ by 5 eV. The sphere's plasmon needs ε₁ near −3.5 and a small ε₂."]}, "run_times": {"this_property": ["r²SCAN single point with independent-particle optics (12 atoms, 450 k-points, 155 bands, k·p interpolation between the k-points): 4.5 min on 4 vCPUs (Intel Xeon)."]}}